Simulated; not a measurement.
{"formula": "K3Ac2ScS6", "space_group": "C2/m", "property": "electric field gradients and quadrupole couplings", "method": {"name": "r²SCAN+rVV10", "program": "dft", "known_error": "In our tests on 74 crystals, 83 quadrupole couplings of various elements lay typically 10% from the measured ones, and within 25% four times in five, though small ones can be far off."}, "notes": ["The gradients are for atoms at rest. Vzz is the tensor's principal value of largest size. A coupling is the size of eQVzz/h, for the isotope's tabulated quadrupole moment Q (Stone, IAEA, INDC(NDS)-0833, 2021). A site's number counts its element's sites in the structure's order.", "We haven't compared a gradient at Ac with measurement, so the known error doesn't cover it.", "The values leave out spin–orbit coupling.", "The remaining notes are on the crystal's structure and ground state.", "The gap in r²SCAN+rVV10 is typically 20 to 30% too narrow, by our tests."], "structure": {"cell": {"a": 7.307, "b": 12.66, "c": 7.684, "beta": 108.58}, "sites": [["K", "2a", 0, 0, 0], ["K", "4g", 0, 0.3327, 0], ["Sc", "2d", 0, 0.5, 0.5], ["Ac", "4h", 0, 0.1665, 0.5], ["S", "4i", 0.2679, 0, 0.7072], ["S", "8j", 0.2209, 0.3488, 0.7089]], "relaxed_in": "r²SCAN+rVV10", "starting_structure": "a calculated one from the Alexandria database"}, "values": {"sites": {"K1": {"Vzz_1e21_V_per_m2": -2.26, "asymmetry": 0.66, "isotope": "39K", "quadrupole_coupling_size_MHz": 3.3, "highest_NQR_line_MHz": 1.76}, "K2": {"Vzz_1e21_V_per_m2": -1.66, "asymmetry": 0.05, "isotope": "39K", "quadrupole_coupling_size_MHz": 2.41, "highest_NQR_line_MHz": 1.21}, "Sc": {"Vzz_1e21_V_per_m2": -0.26, "asymmetry": 0.4, "Vzz_axis": "towards a neighbouring S", "isotope": "45Sc", "quadrupole_coupling_size_MHz": 1.36, "highest_NQR_line_MHz": 0.287}, "Ac": {"Vzz_1e21_V_per_m2": 17.9, "asymmetry": 0.03}, "S1": {"Vzz_1e21_V_per_m2": 2.85, "asymmetry": 0.02, "isotope": "33S", "quadrupole_coupling_size_MHz": 4.79, "highest_NQR_line_MHz": 2.4}, "S2": {"Vzz_1e21_V_per_m2": 2.91, "asymmetry": 0.04, "isotope": "33S", "quadrupole_coupling_size_MHz": 4.89, "highest_NQR_line_MHz": 2.45}}}, "ground_state": {"method": "r²SCAN+rVV10", "program": "dft", "energy_above_hull_meV_per_atom": 43, "magnetic_order": "none"}, "run_times": {"this_property": ["r²SCAN+rVV10 single point with electric field gradients (12 atoms, 5×5×5 k-mesh): 15 s on 16 vCPUs (Intel Xeon)."]}}